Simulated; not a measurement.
{"formula": "Mg5Se4S", "space_group": "Immm", "property": "point defect", "of": {"defect": "Se on S's site"}, "method": {"name": "HSE06 supercell at one k-point, with the atoms held where r²SCAN left them after a search in PBEsol, and corrected for its size", "program": "VASP 6.6.1, with our DFT code for the band gap and the permittivities, and pydefect 0.10.1 for the correction"}, "notes": ["Charges from +2 to −2 were calculated, in a supercell of 60 atoms whose images lie 11.5 Å apart. There, at one mean-value k-point, away from Γ, VASP relaxed 16 defect structures with PBEsol, and then, with r²SCAN, the best at each charge that the defect held. A relaxation stops, often at its first step in the second functional, once it is predicted to gain under 4 meV more in the first or 8 meV in the second, and that gain is counted. One that runs out of steps may have up to 50 meV left. The size correction (after Kumagai and Oba) uses a static permittivity of 16.7 to 18.6 by axis.", "VASP then ran HSE06 on one of the defect's structures and on the perfect cell, with the atoms held. Those are the states that were stable in r²SCAN or might become so, and the hybrid hasn't tested any other charge. The valence-band top is the perfect cell's highest level, moved by r²SCAN's step from its k-point to the true top, and the gap of 2.7 eV is HSE06's by our DFT code.", "An electron that might trap itself beside it wasn't sought. Only the nearest neighbours are listed, so longer bonds may be left out.", "The remaining notes are on the crystal's structure and ground state.", "The gap in r²SCAN is typically 20 to 30% too narrow, by our tests."], "caution": "Some of these results are doubtful; see the notes after them.", "values": {"host_band_gap_eV": 2.69, "stable_charges": [0], "transition_levels": []}, "structure": {"cell": {"a": 3.83, "b": 5.422, "c": 19.167}, "sites": [["Mg", "2a", 0, 0, 0], ["Mg", "4i", 0, 0, 0.2016], ["Mg", "4i", 0, 0, 0.4055], ["Se", "4j", 0.5, 0, 0.0991], ["Se", "4j", 0.5, 0, 0.302], ["S", "2d", 0.5, 0, 0.5]], "relaxed_in": "r²SCAN", "starting_structure": "a calculated one from the Alexandria database"}, "ground_state": {"method": "r²SCAN", "program": "our DFT code", "energy_above_hull_meV_per_atom": 17, "magnetic_order": "none"}, "notes_on_the_results": {"notes": ["The defect is neutral at every Fermi level, with no level found in the gap. No positive state was found to be stable in the gap. No negative state was found to be stable in the gap.", "Counting from the valence-band top, the study from r²SCAN's energies, in the same gap, has no level in the gap.", "At a charge of 0, it has 6 Mg at 2.70 to 2.78 Å, where S had 6 Mg at 2.64 to 2.71 Å.", "HSE06 often makes so wide a gap too narrow, by a few tenths of an eV or, in the widest, by over 2 eV, so levels may lie further from one edge or both than is given, and one just inside the true gap may be missed."], "on_the_method": {"known_error": "This sort of defect wasn't checked systematically, but donors' levels deeper than 0.1 eV were 0.3 eV from measured ones on average, and anion vacancies' 0.5 eV."}}, "run_times": {"this_property": ["Our DFT code, r²SCAN single point (10 atoms, 48 k-points): 8 s on 4 vCPUs (AMD EPYC).", "Our DFT code, HSE06 single point with band energies (10 atoms, 64 k-points, bands at 1 k-point): 61 s on 16 vCPUs (AMD EPYC).", "Our DFT code, r²SCAN single point with band energies (10 atoms, 144 k-points, bands at 4 k-points): 11 s on 4 vCPUs (AMD EPYC).", "Our DFT code, r²SCAN DFPT Γ-point phonons, permittivity and Born charges with their ground state (10 atoms, 80 k-points, further k-points of its own for the field's response): 34 s on 16 vCPUs (AMD EPYC).", "pydefect, finite-size charge corrections, 17 runs: 2 to 3 s each on 4 vCPUs (AMD EPYC), summing to 39 s.", "Its runs, timed or not, include those on the perfect crystal, and the semilocal search for the defect's structures."]}}